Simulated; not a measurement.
{"formula": "PtAuBi", "space_group": "F-43m", "property": "Bader charges", "method": {"name": "r²SCAN, with Bader's analysis of the density", "program": "our DFT code", "known_error": "In our tests on over 100 crystals, our DFT code's and VASP's mean charges of an element differed by 0.01 e in the median, and by about 0.3 e at most, in perchlorates, where our DFT code's match a calculation with all the electrons."}, "notes": ["A Bader charge is not an oxidation state: in a salt it's usually smaller, and in an alloy it also counts how the atoms share the space.", "Our own script averages the atoms' charges, and gives any maximum of the density on a bond between two like atoms of a non-metal or metalloid to those atoms.", "Electrons between the atoms, as in an electride, count as an atom's unless the density has a maximum there.", "The values leave out spin–orbit coupling."], "structure": {"cell": {"a": 6.473}, "sites": [["Pt", "4a", 0, 0, 0], ["Au", "4c", 0.25, 0.25, 0.25], ["Bi", "4d", 0.75, 0.75, 0.75]], "relaxed_in": "r²SCAN", "starting_structure": "a calculated one from the Alexandria database"}, "values": {"mean_charges_e": {"Pt": -0.58, "Au": -0.26, "Bi": 0.84}, "mean_basin_volumes_Å3": {"Pt": 21.2, "Au": 23.6, "Bi": 23.0}}, "ground_state": {"method": "r²SCAN", "program": "our DFT code", "energy_above_hull_meV_per_atom": 96, "magnetic_order": "none"}, "run_times": {"this_property": ["Our DFT code, r²SCAN single point with Bader charges (3 atoms, 15×15×15 k-mesh): 7 s on 4 vCPUs (AMD EPYC)."]}}